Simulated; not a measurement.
{"formula": "Ba2ZnUTe5", "space_group": "Cmc2_1", "property": "electric field gradients and quadrupole couplings", "method": {"name": "r²SCAN+rVV10", "program": "dft", "known_error": "In our tests on 74 crystals, none a known magnet or with a U, 83 quadrupole couplings lay typically 10% from the measured ones, but small ones can be far off, and in four salts with nearly degenerate d orbitals Fe's Mössbauer splittings were mostly 1.6 to 3 times too large."}, "notes": ["The gradients are for atoms at rest. Vzz is the tensor's principal value of largest size. A coupling is the size of eQVzz/h, for the isotope's tabulated quadrupole moment Q (Stone, IAEA, INDC(NDS)-0833, 2021). A site's number counts its element's sites in the structure's order.", "Spin–orbit coupling is left out, which can move the gradients at and beside U and Te. In our tests it moved some heavy elements' by next to nothing, and Bi's in Bi₂Se₃ by over half.", "The gradients are those of the magnetic state, whose order, uneven filling of the orbitals or slight distortion can give a site a gradient or an asymmetry that the structure's symmetry forbids. Where it makes a site's atoms differ, the largest is given. An NQR line leaves out the hyperfine field of that order, which would split it.", "The remaining notes are on the crystal's structure and ground state.", "A partly filled 5f shell has several states in r²SCAN, and a calculation can end in one that is up to 0.1 eV per atom above the lowest, with another gap and another ranking of the magnetic orders.", "The ground state's moments on uranium are the spins alone, without the orbital moments that spin–orbit coupling brings. The real moments on uranium, and their order, may be quite different, or they may vanish.", "r²SCAN+rVV10 can choose the wrong magnetic order, or give one to a crystal that really has none."], "caution": "Some of these results are doubtful; see the notes after them.", "structure": {"cell": {"a": 4.553, "b": 19.795, "c": 14.075}, "sites": [["Ba", "4a", 0, 0.1172, 0], ["Ba", "4a", 0, 0.1217, 0.3658], ["Zn", "4a", 0, 0.4395, 0.2622], ["U", "4a", 0, 0.1984, 0.6725], ["Te", "4a", 0, 0.045, 0.659], ["Te", "4a", 0, 0.2979, 0.026], ["Te", "4a", 0, 0.3062, 0.3243], ["Te", "4a", 0, 0.3503, 0.6817], ["Te", "4a", 0, 0.5007, 0.424]], "relaxed_in": "r²SCAN+rVV10", "starting_structure": "a calculated one from the Alexandria database"}, "values": {"sites": {"Ba1": {"Vzz_1e21_V_per_m2": 5.59, "asymmetry": 0.53, "isotope": "137Ba", "quadrupole_coupling_size_MHz": 31.9, "highest_NQR_line_MHz": 16.7}, "Ba2": {"Vzz_1e21_V_per_m2": 4.96, "asymmetry": 0.6, "isotope": "137Ba", "quadrupole_coupling_size_MHz": 28.3, "highest_NQR_line_MHz": 15.0}, "Zn": {"Vzz_1e21_V_per_m2": 3.91, "asymmetry": 0.85, "Vzz_axis": "towards a neighbouring Te", "isotope": "67Zn", "quadrupole_coupling_size_MHz": 11.5, "highest_NQR_line_MHz": 3.13}, "U": {"Vzz_1e21_V_per_m2": null}, "Te1": {"Vzz_1e21_V_per_m2": 19.2, "asymmetry": 0.76}, "Te2": {"Vzz_1e21_V_per_m2": -1.86, "asymmetry": 0.21}, "Te3": {"Vzz_1e21_V_per_m2": 13.4, "asymmetry": 0.16}, "Te4": {"Vzz_1e21_V_per_m2": -3.45, "asymmetry": 0.51}, "Te5": {"Vzz_1e21_V_per_m2": 25.6, "asymmetry": 0.22}}}, "ground_state": {"method": "r²SCAN+rVV10", "program": "dft", "energy_above_hull_meV_per_atom": 4, "magnetic_order": "antiferromagnetic"}, "notes_on_the_results": {"notes": ["In 10²¹ V/m², Vzz comes out as −4.62 (asymmetry 0.45) at U. That isn't given as a value, since the f shell may be partly filled, and this calculation can't be relied on for which of its orbitals are filled.", "Where the asymmetry is near 1, Vzz's sign and axis say little.", "The remaining notes are on the crystal's structure and ground state.", "The ground state's band edges weren't searched for again with spin–orbit coupling, so its gap with that may be too wide.", "In r²SCAN+rVV10, a gap as narrow as this crystal's is often half the real one, or less."]}, "run_times": {"this_property": ["r²SCAN+rVV10 single point with electric field gradients (36 atoms, 40 k-points, spin-polarised): 18 min on 32 vCPUs (Intel Xeon)."]}}